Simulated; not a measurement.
{"formula": "Eu3Ga2", "space_group": "C2/c", "property": "altermagnetism and spin splitting", "method": {"name": "r²SCAN", "program": "dft", "known_error": "Its classing of a given order agreed with a second analysis for all 137 antiferromagnets in our tests, so it is as sure as the calculated order and structure."}, "notes": ["These values belong to the calculated collinear order, which may well not be the real one, and another order would have others.", "The remaining notes are on the crystal's structure and ground state.", "r²SCAN puts Eu's filled 4f levels too high, which narrows the gap of a compound of divalent Eu or closes it, and its volume can be 5% too small.", "r²SCAN can choose the wrong magnetic order in a metal."], "caution": "The crystal's structure or ground state is in some doubt; see the notes after the results.", "values": {"is_altermagnet": false, "largest_spin_moment_within_a_sphere_μB": 6.94, "best_other_order_less_best_altermagnet_meV_per_magnetic_atom": -26}, "structure": {"cell": {"a": 8.487, "b": 8.438, "c": 8.414, "beta": 109.12}, "sites": [["Eu", "4e", 0, 0.1713, 0.25], ["Eu", "8f", 0.1981, 0.4619, 0.9656], ["Ga", "8f", 0.0944, 0.2062, 0.6607]], "relaxed_in": "r²SCAN", "starting_structure": "a measured one from the Crystallography Open Database"}, "ground_state": {"method": "r²SCAN", "program": "dft", "energy_above_hull_meV_per_atom": 0, "magnetic_order": "antiferromagnetic"}, "notes_on_the_results": {"notes": ["In the calculated order, spins are opposed in half of the Eu1–Eu2 pairs at 3.38 Å and in none of the Eu2–Eu2 pairs at 3.65 Å. An element's sites are numbered as they come in the structure. The real crystal's pattern can be another.", "It isn't an altermagnet, since a translation takes one spin's atoms to the other's, which makes the two spins' bands the same at every k-point. Of the orders that were searched, the best altermagnet lies 26 meV per Eu higher. That compares the best order of each sort on the structure and k-points of the search's rougher runs, and so leaves out what each gains by relaxing.", "The remaining notes are on the crystal's structure and ground state.", "Its volume ends 6% smaller than in the measured structure from which it began, which is beyond the usual error.", "Learned potentials relaxed some other structures of this formula and put them higher, and DFT didn't calculate them, so one may still be lower.", "In its magnetic order, a distortion strains the crystal by up to 0.5% and shifts atoms by up to 0.02 Å, which is averaged out in the structure that is given."]}}